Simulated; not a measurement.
{"material": "amorphous Ti₀.₆Zr₀.₄O₁.₂₂N₀.₅₂ on 4H-SiC", "family": "amorphous insulators on GaN and silicon carbide", "design": {"channel": "4H-SiC", "host": "Ti", "guest": "Zr", "share": 0.4, "nitrogen": 0.3}, "what": "one periodic stack of amorphous Ti₀.₆Zr₀.₄O₁.₂₂N₀.₅₂ and 4H-SiC(0001), with two interfaces", "formula": "Ti22Zr15C120H24N22O53Si120", "method": "Quenched from the melt with the learned potential PET-MAD, and partly relaxed in r²SCAN with the channel's inner planes held. The barriers use this stack's line-up, HSE06 edges for the channel, and dielectric-dependent PBE0 edges for the vibrating glass. The channel is two mirrored halves, whose backs are capped with hydrogen and face each other across a gap.", "check_against_measurements": {"summary": "Barriers for holes were compared with 18 photoemission values from three groups, mostly of simple oxides on GaN. A change of insulator within one group's values was 0.63 eV off, against 1.03 eV for predicting no change, but among the metal oxides alone it was hardly better than predicting no change. Barriers for electrons failed the same check (1.6 eV off, no better than no change), and oxynitrides, the interface's own dipole and the other properties are unchecked.", "properties": {"barrier for holes": {"bar": "missed, with an error in a change of 0.63 eV, where 0.5 was allowed and predicting no change gives 1.03", "least_change_taken_as_resolved": "0.65 eV"}}, "failed": {"barrier for electrons": "an error in a change of 1.63 eV, against a bar of 0.50 and 1.60 for predicting no change"}}, "known_limit": "Against 12 measured cases on GaN and SiC, ten of this method's conduction edges were within about 0.8 eV, as often high as low. MgO's was about 3 eV too low, and that of an oxide of Al and Ti 1.5 eV too high. So a change in the barrier for electrons between insulators was no better than predicting none.", "caveats": ["By our own rule, a cell is partly crystallised if its cations' strongest Bragg peak is over half a perfect crystal's. Glassy ones have 0.15 to 0.4 of it, and some lie between.", "The hybrid's gaps of these glasses can miss those of real films by about 2 eV either way. Silica's is 9.9 eV against a measured 8.9 (Afanas'ev and Stesmans, 2000), and MgO's barriers on GaN are 2.3 eV for holes and 0.1 for electrons, against a measured 1.2 and 2.8 (Supardan and colleagues, 2019)."], "quench_ps": 13.8, "partly_crystallised": false, "strongest_bragg_peak_of_the_cations": 0.328, "barriers_ev": {"electrons": -0.969, "holes": 1.083}, "r2scan_gap_at_one_k_point_ev": 1.496, "largest_force_left_ev_angstrom": 0.073, "structure_from_learned_potential": {"lattice_angstrom": [[9.228, 5.328, 0.0], [-9.228, 5.328, 0.0], [0.0, 0.0, 43.363]], "sites_fractional": [["Si", 0.9965, 0.4999, 0.6321], ["Si", 0.1674, 0.8347, 0.6321], ["Si", 0.9978, 0.002, 0.6322], ["Si", 0.1667, 0.3337, 0.6311], ["Si", 0.3328, 0.6644, 0.6315], ["Si", 0.3289, 0.1646, 0.6315], ["Si", 0.5008, 0.5038, 0.632], ["Si", 0.6704, 0.8359, 0.6331], ["Si", 0.4976, 0.0041, 0.633], ["Si", 0.667, 0.3335, 0.6333], ["Si", 0.8306, 0.6626, 0.6334], ["Si", 0.8283, 0.1651, 0.6332], ["C", 0.1666, 0.6666, 0.6175], ["C", 0.3324, 0.0008, 0.6169], ["C", 0.1646, 0.166, 0.6168], ["C", 0.3337, 0.5002, 0.6167], ["C", 0.5009, 0.8356, 0.6197], ["C", 0.4986, 0.3338, 0.6191], ["C", 0.6671, 0.6687, 0.6177], ["C", 0.8324, 0.0013, 0.6175], ["C", 0.6643, 0.1669, 0.6177], ["C", 0.8309, 0.4988, 0.617], ["C", 0.9982, 0.8332, 0.619], ["C", 0.9976, 0.3322, 0.6185], ["Si", 0.1665, 0.6666, 0.5741], ["Si", 0.3333, 0.0002, 0.5738], ["Si", 0.1661, 0.1662, 0.5737], ["Si", 0.3335, 0.5001, 0.5736], ["Si", 0.5004, 0.8341, 0.5747], ["Si", 0.5, 0.3335, 0.5746], ["Si", 0.6669, 0.6672, 0.5742], ["Si", 0.8331, 0.0001, 0.5741], ["Si", 0.6663, 0.1668, 0.5743], ["Si", 0.8327, 0.4996, 0.5741], ["Si", 0.9994, 0.8331, 0.5747], ["Si", 0.999, 0.3328, 0.5744], ["C", 0.1667, 0.5, 0.5595], ["C", 0.3333, 0.8333, 0.5595], ["C", 0.1667, 1.0, 0.5595], ["C", 0.3333, 0.3333, 0.5595], ["C", 0.5, 0.6667, 0.5595], ["C", 0.5, 0.1667, 0.5595], ["C", 0.6667, 0.5, 0.5595], ["C", 0.8333, 0.8333, 0.5595], ["C", 0.6667, 1.0, 0.5595], ["C", 0.8333, 0.3333, 0.5595], ["C", 0.0, 0.6667, 0.5595], ["C", 0.0, 0.1667, 0.5595], ["Si", 0.1667, 0.5, 0.5158], ["Si", 0.3333, 0.8333, 0.5158], ["Si", 0.1667, 1.0, 0.5158], ["Si", 0.3333, 0.3333, 0.5158], ["Si", 0.5, 0.6667, 0.5158], ["Si", 0.5, 0.1667, 0.5158], ["Si", 0.6667, 0.5, 0.5158], ["Si", 0.8333, 0.8333, 0.5158], ["Si", 0.6667, 1.0, 0.5158], ["Si", 0.8333, 0.3333, 0.5158], ["Si", 0.0, 0.6667, 0.5158], ["Si", 0.0, 0.1667, 0.5158], ["C", 0.1667, 0.6667, 0.5013], ["C", 0.3333, 0.0, 0.5013], ["C", 0.1667, 0.1667, 0.5013], ["C", 0.3333, 0.5, 0.5013], ["C", 0.5, 0.8333, 0.5013], ["C", 0.5, 0.3333, 0.5013], ["C", 0.6667, 0.6667, 0.5013], ["C", 0.8333, 0.0, 0.5013], ["C", 0.6667, 0.1667, 0.5013], ["C", 0.8333, 0.5, 0.5013], ["C", 0.0, 0.8333, 0.5013], ["C", 0.0, 0.3333, 0.5013], ["Si", 0.1667, 0.6667, 0.4578], ["Si", 0.3333, 0.0, 0.4578], ["Si", 0.1667, 0.1667, 0.4578], ["Si", 0.3333, 0.5, 0.4578], ["Si", 0.5, 0.8333, 0.4578], ["Si", 0.5, 0.3333, 0.4578], ["Si", 0.6667, 0.6667, 0.4578], ["Si", 0.8333, 0.0, 0.4578], ["Si", 0.6667, 0.1667, 0.4578], ["Si", 0.8333, 0.5, 0.4578], ["Si", 0.0, 0.8333, 0.4578], ["Si", 0.0, 0.3333, 0.4578], ["C", 1.0, 0.5, 0.4434], ["C", 0.1667, 0.8333, 0.4434], ["C", 0.0, 0.0, 0.4434], ["C", 0.1667, 0.3333, 0.4434], ["C", 0.3333, 0.6667, 0.4434], ["C", 0.3333, 0.1667, 0.4434], ["C", 0.5, 0.5, 0.4434], ["C", 0.6667, 0.8333, 0.4434], ["C", 0.5, 1.0, 0.4434], ["C", 0.6667, 0.3333, 0.4434], ["C", 0.8333, 0.6667, 0.4434], ["C", 0.8333, 0.1667, 0.4434], ["Si", 1.0, 0.5, 0.3997], ["Si", 0.1667, 0.8333, 0.3997], ["Si", 0.0, 0.0, 0.3997], ["Si", 0.1667, 0.3333, 0.3997], ["Si", 0.3333, 0.6667, 0.3997], ["Si", 0.3333, 0.1667, 0.3997], ["Si", 0.5, 0.5, 0.3997], ["Si", 0.6667, 0.8333, 0.3997], ["Si", 0.5, 1.0, 0.3997], ["Si", 0.6667, 0.3333, 0.3997], ["Si", 0.8333, 0.6667, 0.3997], ["Si", 0.8333, 0.1667, 0.3997], ["C", 0.1667, 0.6667, 0.3852], ["C", 0.3333, 0.0, 0.3852], ["C", 0.1667, 0.1667, 0.3852], ["C", 0.3333, 0.5, 0.3852], ["C", 0.5, 0.8333, 0.3852], ["C", 0.5, 0.3333, 0.3852], ["C", 0.6667, 0.6667, 0.3852], ["C", 0.8333, 0.0, 0.3852], ["C", 0.6667, 0.1667, 0.3852], ["C", 0.8333, 0.5, 0.3852], ["C", 0.0, 0.8333, 0.3852], ["C", 0.0, 0.3333, 0.3852], ["H", 0.1667, 0.6667, 0.3605], ["H", 0.3333, 0.0, 0.3605], ["H", 0.1667, 0.1667, 0.3605], ["H", 0.3333, 0.5, 0.3605], ["H", 0.5, 0.8333, 0.3605], ["H", 0.5, 0.3333, 0.3605], ["H", 0.6667, 0.6667, 0.3605], ["H", 0.8333, 0.0, 0.3605], ["H", 0.6667, 0.1667, 0.3605], ["H", 0.8333, 0.5, 0.3605], ["H", 0.0, 0.8333, 0.3605], ["H", 0.0, 0.3333, 0.3605], ["Si", 0.0044, 0.5025, 0.9997], ["Si", 0.1679, 0.836, 0.999], ["Si", 0.0005, 0.9998, 0.9998], ["Si", 0.1671, 0.3346, 0.0002], ["Si", 0.3319, 0.669, 0.998], ["Si", 0.3362, 0.1695, 0.9986], ["Si", 0.5027, 0.5009, 0.9983], ["Si", 0.6662, 0.8336, 0.0013], ["Si", 0.5007, 0.0024, 0.9999], ["Si", 0.6684, 0.334, 1.0], ["Si", 0.837, 0.6709, 0.0002], ["Si", 0.8343, 0.1677, 0.0003], ["C", 0.1681, 0.6698, 0.014], ["C", 0.334, 0.0023, 0.0137], ["C", 0.1689, 0.1679, 0.0135], ["C", 0.3359, 0.5032, 0.0128], ["C", 0.4982, 0.8344, 0.0139], ["C", 0.5015, 0.3345, 0.0138], ["C", 0.6673, 0.6664, 0.0143], ["C", 0.8345, 0.0012, 0.0145], ["C", 0.667, 0.1673, 0.0145], ["C", 0.835, 0.5008, 0.014], ["C", 0.003, 0.8356, 0.0149], ["C", 0.001, 0.3348, 0.0149], ["Si", 0.1669, 0.6673, 0.0577], ["Si", 0.3332, 0.0004, 0.0577], ["Si", 0.1672, 0.1667, 0.0576], ["Si", 0.334, 0.501, 0.0573], ["Si", 0.499, 0.8333, 0.0578], ["Si", 0.5001, 0.3335, 0.0577], ["Si", 0.6666, 0.6661, 0.0579], ["Si", 0.8338, 0.0003, 0.0581], ["Si", 0.6666, 0.1668, 0.0581], ["Si", 0.8337, 0.5, 0.0578], ["Si", 0.0007, 0.8337, 0.0581], ["Si", 0.0001, 0.3337, 0.0581], ["C", 0.1667, 0.5, 0.0725], ["C", 0.3333, 0.8333, 0.0725], ["C", 0.1667, 1.0, 0.0725], ["C", 0.3333, 0.3333, 0.0725], ["C", 0.5, 0.6667, 0.0725], ["C", 0.5, 0.1667, 0.0725], ["C", 0.6667, 0.5, 0.0725], ["C", 0.8333, 0.8333, 0.0725], ["C", 0.6667, 1.0, 0.0725], ["C", 0.8333, 0.3333, 0.0725], ["C", 0.0, 0.6667, 0.0725], ["C", 0.0, 0.1667, 0.0725], ["Si", 0.1667, 0.5, 0.1161], ["Si", 0.3333, 0.8333, 0.1161], ["Si", 0.1667, 1.0, 0.1161], ["Si", 0.3333, 0.3333, 0.1161], ["Si", 0.5, 0.6667, 0.1161], ["Si", 0.5, 0.1667, 0.1161], ["Si", 0.6667, 0.5, 0.1161], ["Si", 0.8333, 0.8333, 0.1161], ["Si", 0.6667, 1.0, 0.1161], ["Si", 0.8333, 0.3333, 0.1161], ["Si", 0.0, 0.6667, 0.1161], ["Si", 0.0, 0.1667, 0.1161], ["C", 0.1667, 0.6667, 0.1307], ["C", 0.3333, 0.0, 0.1307], ["C", 0.1667, 0.1667, 0.1307], ["C", 0.3333, 0.5, 0.1307], ["C", 0.5, 0.8333, 0.1307], ["C", 0.5, 0.3333, 0.1307], ["C", 0.6667, 0.6667, 0.1307], ["C", 0.8333, 0.0, 0.1307], ["C", 0.6667, 0.1667, 0.1307], ["C", 0.8333, 0.5, 0.1307], ["C", 0.0, 0.8333, 0.1307], ["C", 0.0, 0.3333, 0.1307], ["Si", 0.1667, 0.6667, 0.1742], ["Si", 0.3333, 0.0, 0.1742], ["Si", 0.1667, 0.1667, 0.1742], ["Si", 0.3333, 0.5, 0.1742], ["Si", 0.5, 0.8333, 0.1742], ["Si", 0.5, 0.3333, 0.1742], ["Si", 0.6667, 0.6667, 0.1742], ["Si", 0.8333, 0.0, 0.1742], ["Si", 0.6667, 0.1667, 0.1742], ["Si", 0.8333, 0.5, 0.1742], ["Si", 0.0, 0.8333, 0.1742], ["Si", 0.0, 0.3333, 0.1742], ["C", 1.0, 0.5, 0.1886], ["C", 0.1667, 0.8333, 0.1886], ["C", 0.0, 0.0, 0.1886], ["C", 0.1667, 0.3333, 0.1886], ["C", 0.3333, 0.6667, 0.1886], ["C", 0.3333, 0.1667, 0.1886], ["C", 0.5, 0.5, 0.1886], ["C", 0.6667, 0.8333, 0.1886], ["C", 0.5, 1.0, 0.1886], ["C", 0.6667, 0.3333, 0.1886], ["C", 0.8333, 0.6667, 0.1886], ["C", 0.8333, 0.1667, 0.1886], ["Si", 1.0, 0.5, 0.2323], ["Si", 0.1667, 0.8333, 0.2323], ["Si", 0.0, 0.0, 0.2323], ["Si", 0.1667, 0.3333, 0.2323], ["Si", 0.3333, 0.6667, 0.2323], ["Si", 0.3333, 0.1667, 0.2323], ["Si", 0.5, 0.5, 0.2323], ["Si", 0.6667, 0.8333, 0.2323], ["Si", 0.5, 1.0, 0.2323], ["Si", 0.6667, 0.3333, 0.2323], ["Si", 0.8333, 0.6667, 0.2323], ["Si", 0.8333, 0.1667, 0.2323], ["C", 0.1667, 0.6667, 0.2468], ["C", 0.3333, 0.0, 0.2468], ["C", 0.1667, 0.1667, 0.2468], ["C", 0.3333, 0.5, 0.2468], ["C", 0.5, 0.8333, 0.2468], ["C", 0.5, 0.3333, 0.2468], ["C", 0.6667, 0.6667, 0.2468], ["C", 0.8333, 0.0, 0.2468], ["C", 0.6667, 0.1667, 0.2468], ["C", 0.8333, 0.5, 0.2468], ["C", 0.0, 0.8333, 0.2468], ["C", 0.0, 0.3333, 0.2468], ["H", 0.1667, 0.6667, 0.2715], ["H", 0.3333, 0.0, 0.2715], ["H", 0.1667, 0.1667, 0.2715], ["H", 0.3333, 0.5, 0.2715], ["H", 0.5, 0.8333, 0.2715], ["H", 0.5, 0.3333, 0.2715], ["H", 0.6667, 0.6667, 0.2715], ["H", 0.8333, 0.0, 0.2715], ["H", 0.6667, 0.1667, 0.2715], ["H", 0.8333, 0.5, 0.2715], ["H", 0.0, 0.8333, 0.2715], ["H", 0.0, 0.3333, 0.2715], ["O", 0.7491, 0.6902, 0.7858], ["Ti", 0.6837, 0.3124, 0.8743], ["Zr", 0.2139, 0.9009, 0.8714], ["O", 0.4876, 0.0215, 0.671], ["Zr", 0.848, 0.5127, 0.9367], ["N", 0.016, 0.5042, 0.9595], ["O", 0.5031, 0.4879, 0.9605], ["Ti", 0.391, 0.5613, 0.7666], ["O", 0.6897, 0.8398, 0.6716], ["O", 0.4217, 0.7471, 0.8426], ["O", 0.7333, 0.5468, 0.7299], ["O", 0.1975, 0.0416, 0.7247], ["Ti", 0.3806, 0.2295, 0.7515], ["O", 0.1763, 0.8453, 0.9604], ["Zr", 0.9723, 0.3277, 0.8723], ["N", 0.6458, 0.6047, 0.8464], ["O", 0.0834, 0.4374, 0.8326], ["Ti", 0.8139, 0.8402, 0.8176], ["O", 0.7149, 0.9058, 0.8396], ["N", 0.187, 0.3342, 0.6703], ["O", 0.0652, 0.2067, 0.8511], ["O", 0.1256, 0.5038, 0.9047], ["Ti", 0.0018, 0.5534, 0.8242], ["Zr", 0.4416, 0.5583, 0.8558], ["O", 0.3248, 0.9275, 0.7828], ["O", 0.9197, 0.2679, 0.7859], ["O", 0.5024, 0.6691, 0.8953], ["Ti", 0.5026, 0.9473, 0.7544], ["N", 0.6776, 0.3291, 0.673], ["O", 0.3203, 0.3184, 0.7182], ["O", 0.3274, 0.6465, 0.6697], ["Ti", 0.1711, 0.1792, 0.8858], ["N", 0.8722, 0.4824, 0.8578], ["N", 0.2268, 0.1529, 0.7828], ["N", 0.7415, 0.1854, 0.8503], ["Zr", 0.6859, 0.6784, 0.7021], ["O", 0.2016, 0.4112, 0.7748], ["N", 0.5128, 0.1704, 0.9089], ["O", 0.5844, 0.3078, 0.838], ["O", 0.0248, 0.8136, 0.7706], ["Ti", 0.3513, 0.1738, 0.8179], ["O", 0.4698, 0.4286, 0.7644], ["N", 0.8523, 0.6794, 0.961], ["O", 0.4812, 0.13, 0.7282], ["N", 0.8252, 0.3109, 0.9096], ["O", 0.3078, 0.8448, 0.7253], ["Ti", 0.8591, 0.6197, 0.7626], ["Ti", 0.9811, 0.845, 0.9351], ["O", 0.5023, 0.5237, 0.6701], ["Ti", 0.1549, 0.1764, 0.694], ["O", 0.6731, 0.3341, 0.9612], ["Ti", 0.6819, 0.1565, 0.9327], ["Zr", 0.7144, 0.247, 0.8044], ["O", 0.1577, 0.6479, 0.7873], ["O", 0.9977, 0.0223, 0.6703], ["O", 0.6557, 0.8282, 0.9642], ["Zr", 0.473, 0.3446, 0.9265], ["Zr", 0.0034, 0.3445, 0.7419], ["O", 0.0049, 0.6907, 0.9095], ["Ti", 0.8134, 0.0175, 0.6998], ["Ti", 0.3224, 0.9987, 0.6953], ["N", 0.8196, 0.4825, 0.7931], ["Zr", 0.018, 0.9944, 0.7528], ["N", 0.1893, 0.8445, 0.6714], ["Ti", 0.3566, 0.0121, 0.9325], ["Ti", 0.3381, 0.4847, 0.6968], ["O", 0.5014, 0.0158, 0.9613], ["Ti", 0.8302, 0.4882, 0.6951], ["Zr", 0.0907, 0.2479, 0.8057], ["O", 0.1537, 0.3294, 0.9627], ["O", 0.3074, 0.1453, 0.6697], ["O", 0.6524, 0.999, 0.7238], ["N", 0.0028, 0.1578, 0.7258], ["N", 0.8038, 0.141, 0.6725], ["O", 0.6558, 0.9943, 0.9047], ["O", 0.4643, 0.5894, 0.8047], ["N", 0.832, 0.1756, 0.9607], ["N", 0.8126, 0.6416, 0.6724], ["Ti", 0.1758, 0.783, 0.7597], ["O", 0.4861, 0.614, 0.725], ["O", 0.1726, 0.0138, 0.9089], ["Zr", 0.5932, 0.4774, 0.8049], ["O", 0.9357, 0.0152, 0.7947], ["O", 0.1991, 0.5098, 0.7216], ["O", 0.3492, 0.1735, 0.96], ["O", 0.9394, 0.8227, 0.8422], ["Zr", 0.5837, 0.9622, 0.8596], ["Zr", 0.6614, 0.8144, 0.92], ["N", 0.8156, 0.3246, 0.7247], ["N", 0.1443, 0.7345, 0.8408], ["O", 0.9969, 0.9867, 0.9623], ["O", 0.0187, 0.6287, 0.7322], ["O", 0.5119, 0.2429, 0.7863], ["N", 0.8404, 0.8162, 0.9053], ["O", 0.6154, 0.0507, 0.7864], ["O", 0.228, 0.085, 0.8517], ["O", 0.6786, 0.4721, 0.9031], ["O", 0.8388, 0.8604, 0.7261], ["Ti", 0.6657, 0.1843, 0.7013], ["O", 0.4388, 0.7668, 0.7683], ["Zr", 0.1668, 0.6601, 0.6951], ["Zr", 0.825, 0.6585, 0.8732], ["Ti", 0.3104, 0.7928, 0.8169], ["N", 0.34, 0.3457, 0.892], ["N", 0.3112, 0.8509, 0.907], ["O", 0.0286, 0.2186, 0.906], ["O", 0.3184, 0.674, 0.9599], ["Ti", 0.0051, 0.3206, 0.9399], ["Ti", 0.1891, 0.6654, 0.9297], ["N", 0.9938, 0.5109, 0.6713], ["O", 0.4028, 0.9788, 0.842], ["O", 0.3677, 0.348, 0.8269]]}, "structure_after_r2scan": {"lattice_angstrom": [[9.228, 5.328, 0.0], [-9.228, 5.328, 0.0], [0.0, 0.0, 43.363]], "sites_fractional": [["Si", 0.9966, 0.4989, 0.6322], ["Si", 0.1671, 0.8335, 0.6322], ["Si", 0.997, 0.0011, 0.6322], ["Si", 0.1665, 0.3328, 0.6312], ["Si", 0.3325, 0.6631, 0.6315], ["Si", 0.3278, 0.1631, 0.6313], ["Si", 0.5002, 0.5026, 0.6317], ["Si", 0.6697, 0.8342, 0.6329], ["Si", 0.4968, 0.0031, 0.6328], ["Si", 0.6666, 0.3318, 0.633], ["Si", 0.8299, 0.6611, 0.6333], ["Si", 0.8273, 0.1635, 0.633], ["C", 0.1665, 0.6658, 0.6176], ["C", 0.3318, 0.9998, 0.6168], ["C", 0.164, 0.1651, 0.6168], ["C", 0.3334, 0.4994, 0.6167], ["C", 0.5002, 0.8345, 0.6198], ["C", 0.498, 0.3326, 0.6192], ["C", 0.6666, 0.6675, 0.6176], ["C", 0.8317, 0.9997, 0.6175], ["C", 0.6637, 0.1655, 0.6175], ["C", 0.8311, 0.4978, 0.617], ["C", 0.9979, 0.8325, 0.6192], ["C", 0.9973, 0.3313, 0.6186], ["Si", 0.1665, 0.6664, 0.5741], ["Si", 0.3331, 0.9999, 0.5737], ["Si", 0.166, 0.1661, 0.5737], ["Si", 0.3333, 0.4998, 0.5736], ["Si", 0.5003, 0.8339, 0.5747], ["Si", 0.4999, 0.3332, 0.5745], ["Si", 0.6669, 0.667, 0.5741], ["Si", 0.833, 0.9999, 0.5741], ["Si", 0.6662, 0.1665, 0.5741], ["Si", 0.8328, 0.4994, 0.574], ["Si", 0.9994, 0.833, 0.5747], ["Si", 0.999, 0.3327, 0.5744], ["C", 0.1667, 0.5, 0.5595], ["C", 0.3333, 0.8333, 0.5595], ["C", 0.1667, 1.0, 0.5595], ["C", 0.3333, 0.3333, 0.5595], ["C", 0.5, 0.6667, 0.5595], ["C", 0.5, 0.1667, 0.5595], ["C", 0.6667, 0.5, 0.5595], ["C", 0.8333, 0.8333, 0.5595], ["C", 0.6667, 1.0, 0.5595], ["C", 0.8333, 0.3333, 0.5595], ["C", 0.0, 0.6667, 0.5595], ["C", 0.0, 0.1667, 0.5595], ["Si", 0.1667, 0.5, 0.5158], ["Si", 0.3333, 0.8333, 0.5158], ["Si", 0.1667, 1.0, 0.5158], ["Si", 0.3333, 0.3333, 0.5158], ["Si", 0.5, 0.6667, 0.5158], ["Si", 0.5, 0.1667, 0.5158], ["Si", 0.6667, 0.5, 0.5158], ["Si", 0.8333, 0.8333, 0.5158], ["Si", 0.6667, 1.0, 0.5158], ["Si", 0.8333, 0.3333, 0.5158], ["Si", 0.0, 0.6667, 0.5158], ["Si", 0.0, 0.1667, 0.5158], ["C", 0.1667, 0.6667, 0.5013], ["C", 0.3333, 0.0, 0.5013], ["C", 0.1667, 0.1667, 0.5013], ["C", 0.3333, 0.5, 0.5013], ["C", 0.5, 0.8333, 0.5013], ["C", 0.5, 0.3333, 0.5013], ["C", 0.6667, 0.6667, 0.5013], ["C", 0.8333, 0.0, 0.5013], ["C", 0.6667, 0.1667, 0.5013], ["C", 0.8333, 0.5, 0.5013], ["C", 0.0, 0.8333, 0.5013], ["C", 0.0, 0.3333, 0.5013], ["Si", 0.1667, 0.6667, 0.4578], ["Si", 0.3333, 0.0, 0.4578], ["Si", 0.1667, 0.1667, 0.4578], ["Si", 0.3333, 0.5, 0.4578], ["Si", 0.5, 0.8333, 0.4578], ["Si", 0.5, 0.3333, 0.4578], ["Si", 0.6667, 0.6667, 0.4578], ["Si", 0.8333, 0.0, 0.4578], ["Si", 0.6667, 0.1667, 0.4578], ["Si", 0.8333, 0.5, 0.4578], ["Si", 0.0, 0.8333, 0.4578], ["Si", 0.0, 0.3333, 0.4578], ["C", 1.0, 0.5, 0.4434], ["C", 0.1667, 0.8333, 0.4434], ["C", 0.0, 0.0, 0.4434], ["C", 0.1667, 0.3333, 0.4434], ["C", 0.3333, 0.6667, 0.4434], ["C", 0.3333, 0.1667, 0.4434], ["C", 0.5, 0.5, 0.4434], ["C", 0.6667, 0.8333, 0.4434], ["C", 0.5, 1.0, 0.4434], ["C", 0.6667, 0.3333, 0.4434], ["C", 0.8333, 0.6667, 0.4434], ["C", 0.8333, 0.1667, 0.4434], ["Si", 1.0, 0.5, 0.3997], ["Si", 0.1667, 0.8333, 0.3997], ["Si", 0.0, 0.0, 0.3997], ["Si", 0.1667, 0.3333, 0.3997], ["Si", 0.3333, 0.6667, 0.3997], ["Si", 0.3333, 0.1667, 0.3997], ["Si", 0.5, 0.5, 0.3997], ["Si", 0.6667, 0.8333, 0.3997], ["Si", 0.5, 1.0, 0.3997], ["Si", 0.6667, 0.3333, 0.3997], ["Si", 0.8333, 0.6667, 0.3997], ["Si", 0.8333, 0.1667, 0.3997], ["C", 0.1667, 0.6667, 0.3852], ["C", 0.3333, 0.0, 0.3852], ["C", 0.1667, 0.1667, 0.3852], ["C", 0.3333, 0.5, 0.3852], ["C", 0.5, 0.8333, 0.3852], ["C", 0.5, 0.3333, 0.3852], ["C", 0.6667, 0.6667, 0.3852], ["C", 0.8333, 0.0, 0.3852], ["C", 0.6667, 0.1667, 0.3852], ["C", 0.8333, 0.5, 0.3852], ["C", 0.0, 0.8333, 0.3852], ["C", 0.0, 0.3333, 0.3852], ["H", 0.1667, 0.6667, 0.3605], ["H", 0.3333, 0.0, 0.3605], ["H", 0.1667, 0.1667, 0.3605], ["H", 0.3333, 0.5, 0.3605], ["H", 0.5, 0.8333, 0.3605], ["H", 0.5, 0.3333, 0.3605], ["H", 0.6667, 0.6667, 0.3605], ["H", 0.8333, 0.0, 0.3605], ["H", 0.6667, 0.1667, 0.3605], ["H", 0.8333, 0.5, 0.3605], ["H", 0.0, 0.8333, 0.3605], ["H", 0.0, 0.3333, 0.3605], ["Si", 0.0045, 0.501, 0.9999], ["Si", 0.1683, 0.8349, 0.9993], ["Si", 0.0003, 0.9982, 1.0], ["Si", 0.1674, 0.3329, 0.0006], ["Si", 0.3318, 0.6675, 0.9982], ["Si", 0.3364, 0.1684, 0.9988], ["Si", 0.5026, 0.5003, 0.9986], ["Si", 0.666, 0.8324, 0.0014], ["Si", 0.501, 0.0012, 0.0002], ["Si", 0.6679, 0.3329, 0.0001], ["Si", 0.8372, 0.6696, 0.0], ["Si", 0.8346, 0.1665, 0.0006], ["C", 0.1681, 0.6688, 0.0141], ["C", 0.3345, 0.0014, 0.0138], ["C", 0.1688, 0.1663, 0.0136], ["C", 0.3356, 0.5019, 0.013], ["C", 0.4984, 0.8333, 0.014], ["C", 0.5015, 0.3338, 0.0139], ["C", 0.6676, 0.6659, 0.0143], ["C", 0.8344, 0.9997, 0.0145], ["C", 0.6672, 0.1666, 0.0145], ["C", 0.8349, 0.4996, 0.014], ["C", 0.0031, 0.8345, 0.015], ["C", 0.0016, 0.3336, 0.0151], ["Si", 0.1668, 0.667, 0.0578], ["Si", 0.3332, 0.0002, 0.0577], ["Si", 0.1672, 0.1663, 0.0577], ["Si", 0.334, 0.5008, 0.0574], ["Si", 0.4989, 0.833, 0.0578], ["Si", 0.5001, 0.3333, 0.0577], ["Si", 0.6666, 0.666, 0.0578], ["Si", 0.8338, 0.0, 0.0581], ["Si", 0.6666, 0.1666, 0.0581], ["Si", 0.8336, 0.4998, 0.0578], ["Si", 0.0007, 0.8334, 0.0581], ["Si", 0.0001, 0.3335, 0.0582], ["C", 0.1667, 0.5, 0.0725], ["C", 0.3333, 0.8333, 0.0725], ["C", 0.1667, 1.0, 0.0725], ["C", 0.3333, 0.3333, 0.0725], ["C", 0.5, 0.6667, 0.0725], ["C", 0.5, 0.1667, 0.0725], ["C", 0.6667, 0.5, 0.0725], ["C", 0.8333, 0.8333, 0.0725], ["C", 0.6667, 1.0, 0.0725], ["C", 0.8333, 0.3333, 0.0725], ["C", 0.0, 0.6667, 0.0725], ["C", 0.0, 0.1667, 0.0725], ["Si", 0.1667, 0.5, 0.1161], ["Si", 0.3333, 0.8333, 0.1161], ["Si", 0.1667, 1.0, 0.1161], ["Si", 0.3333, 0.3333, 0.1161], ["Si", 0.5, 0.6667, 0.1161], ["Si", 0.5, 0.1667, 0.1161], ["Si", 0.6667, 0.5, 0.1161], ["Si", 0.8333, 0.8333, 0.1161], ["Si", 0.6667, 1.0, 0.1161], ["Si", 0.8333, 0.3333, 0.1161], ["Si", 0.0, 0.6667, 0.1161], ["Si", 0.0, 0.1667, 0.1161], ["C", 0.1667, 0.6667, 0.1307], ["C", 0.3333, 0.0, 0.1307], ["C", 0.1667, 0.1667, 0.1307], ["C", 0.3333, 0.5, 0.1307], ["C", 0.5, 0.8333, 0.1307], ["C", 0.5, 0.3333, 0.1307], ["C", 0.6667, 0.6667, 0.1307], ["C", 0.8333, 0.0, 0.1307], ["C", 0.6667, 0.1667, 0.1307], ["C", 0.8333, 0.5, 0.1307], ["C", 0.0, 0.8333, 0.1307], ["C", 0.0, 0.3333, 0.1307], ["Si", 0.1667, 0.6667, 0.1742], ["Si", 0.3333, 0.0, 0.1742], ["Si", 0.1667, 0.1667, 0.1742], ["Si", 0.3333, 0.5, 0.1742], ["Si", 0.5, 0.8333, 0.1742], ["Si", 0.5, 0.3333, 0.1742], ["Si", 0.6667, 0.6667, 0.1742], ["Si", 0.8333, 0.0, 0.1742], ["Si", 0.6667, 0.1667, 0.1742], ["Si", 0.8333, 0.5, 0.1742], ["Si", 0.0, 0.8333, 0.1742], ["Si", 0.0, 0.3333, 0.1742], ["C", 1.0, 0.5, 0.1886], ["C", 0.1667, 0.8333, 0.1886], ["C", 0.0, 0.0, 0.1886], ["C", 0.1667, 0.3333, 0.1886], ["C", 0.3333, 0.6667, 0.1886], ["C", 0.3333, 0.1667, 0.1886], ["C", 0.5, 0.5, 0.1886], ["C", 0.6667, 0.8333, 0.1886], ["C", 0.5, 1.0, 0.1886], ["C", 0.6667, 0.3333, 0.1886], ["C", 0.8333, 0.6667, 0.1886], ["C", 0.8333, 0.1667, 0.1886], ["Si", 1.0, 0.5, 0.2323], ["Si", 0.1667, 0.8333, 0.2323], ["Si", 0.0, 0.0, 0.2323], ["Si", 0.1667, 0.3333, 0.2323], ["Si", 0.3333, 0.6667, 0.2323], ["Si", 0.3333, 0.1667, 0.2323], ["Si", 0.5, 0.5, 0.2323], ["Si", 0.6667, 0.8333, 0.2323], ["Si", 0.5, 1.0, 0.2323], ["Si", 0.6667, 0.3333, 0.2323], ["Si", 0.8333, 0.6667, 0.2323], ["Si", 0.8333, 0.1667, 0.2323], ["C", 0.1667, 0.6667, 0.2468], ["C", 0.3333, 0.0, 0.2468], ["C", 0.1667, 0.1667, 0.2468], ["C", 0.3333, 0.5, 0.2468], ["C", 0.5, 0.8333, 0.2468], ["C", 0.5, 0.3333, 0.2468], ["C", 0.6667, 0.6667, 0.2468], ["C", 0.8333, 0.0, 0.2468], ["C", 0.6667, 0.1667, 0.2468], ["C", 0.8333, 0.5, 0.2468], ["C", 0.0, 0.8333, 0.2468], ["C", 0.0, 0.3333, 0.2468], ["H", 0.1667, 0.6667, 0.2715], ["H", 0.3333, 0.0, 0.2715], ["H", 0.1667, 0.1667, 0.2715], ["H", 0.3333, 0.5, 0.2715], ["H", 0.5, 0.8333, 0.2715], ["H", 0.5, 0.3333, 0.2715], ["H", 0.6667, 0.6667, 0.2715], ["H", 0.8333, 0.0, 0.2715], ["H", 0.6667, 0.1667, 0.2715], ["H", 0.8333, 0.5, 0.2715], ["H", 0.0, 0.8333, 0.2715], ["H", 0.0, 0.3333, 0.2715], ["O", 0.7545, 0.685, 0.7848], ["Ti", 0.6745, 0.2987, 0.8754], ["Zr", 0.2162, 0.899, 0.8718], ["O", 0.4861, 0.022, 0.6709], ["Zr", 0.8479, 0.5082, 0.9367], ["N", 0.015, 0.4999, 0.9596], ["O", 0.5044, 0.4895, 0.9607], ["Ti", 0.3889, 0.5545, 0.7658], ["O", 0.69, 0.8367, 0.6714], ["O", 0.418, 0.7349, 0.8427], ["O", 0.7369, 0.5446, 0.7293], ["O", 0.1969, 0.0429, 0.7247], ["Ti", 0.3762, 0.2239, 0.7514], ["O", 0.1765, 0.843, 0.9606], ["Zr", 0.969, 0.3217, 0.8725], ["N", 0.6553, 0.6087, 0.8443], ["O", 0.0679, 0.4234, 0.8316], ["Ti", 0.8075, 0.8255, 0.8183], ["O", 0.7138, 0.8986, 0.8403], ["N", 0.1855, 0.3327, 0.6705], ["O", 0.0668, 0.2048, 0.8511], ["O", 0.12, 0.4955, 0.9055], ["Ti", 0.9969, 0.5483, 0.8251], ["Zr", 0.4485, 0.5581, 0.8543], ["O", 0.3232, 0.9199, 0.784], ["O", 0.9126, 0.2592, 0.7844], ["O", 0.5096, 0.6649, 0.8946], ["Ti", 0.501, 0.9427, 0.7535], ["N", 0.6777, 0.3256, 0.6727], ["O", 0.3175, 0.3158, 0.7183], ["O", 0.3262, 0.6434, 0.6698], ["Ti", 0.17, 0.1748, 0.8859], ["N", 0.8718, 0.4793, 0.8589], ["N", 0.226, 0.1509, 0.7831], ["N", 0.7371, 0.1774, 0.8512], ["Zr", 0.686, 0.6763, 0.7017], ["O", 0.1989, 0.4037, 0.7753], ["N", 0.5115, 0.1648, 0.9081], ["O", 0.5909, 0.3075, 0.838], ["O", 0.0269, 0.8084, 0.7686], ["Ti", 0.3505, 0.1766, 0.8176], ["O", 0.4695, 0.4217, 0.7641], ["N", 0.8531, 0.6752, 0.9608], ["O", 0.4785, 0.1232, 0.7283], ["N", 0.8187, 0.3034, 0.9097], ["O", 0.3034, 0.843, 0.7253], ["Ti", 0.8626, 0.6111, 0.7616], ["Ti", 0.9842, 0.8427, 0.9355], ["O", 0.5024, 0.5217, 0.6699], ["Ti", 0.1513, 0.1741, 0.6942], ["O", 0.6717, 0.3321, 0.9612], ["Ti", 0.684, 0.1493, 0.9335], ["Zr", 0.7093, 0.238, 0.8048], ["O", 0.1572, 0.6419, 0.7889], ["O", 0.9955, 0.021, 0.6704], ["O", 0.6557, 0.8275, 0.9643], ["Zr", 0.4739, 0.3444, 0.9275], ["Zr", 0.001, 0.3432, 0.7412], ["O", 0.0072, 0.6867, 0.9103], ["Ti", 0.8118, 0.0152, 0.6993], ["Ti", 0.3189, 0.9977, 0.6949], ["N", 0.8195, 0.4745, 0.7928], ["Zr", 0.012, 0.9871, 0.7527], ["N", 0.1881, 0.8402, 0.6717], ["Ti", 0.3569, 0.0085, 0.9329], ["Ti", 0.3387, 0.4811, 0.6964], ["O", 0.5023, 0.0138, 0.9616], ["Ti", 0.8295, 0.4836, 0.6945], ["Zr", 0.0769, 0.2391, 0.8053], ["O", 0.1553, 0.3267, 0.9629], ["O", 0.3041, 0.1415, 0.6695], ["O", 0.6502, 0.9955, 0.7232], ["N", 0.9996, 0.1541, 0.7256], ["N", 0.802, 0.1382, 0.6723], ["O", 0.6565, 0.9864, 0.9057], ["O", 0.4723, 0.5915, 0.8031], ["N", 0.8341, 0.1747, 0.9609], ["N", 0.8119, 0.6368, 0.6723], ["Ti", 0.1791, 0.7771, 0.7606], ["O", 0.4884, 0.6078, 0.725], ["O", 0.1734, 0.009, 0.9093], ["Zr", 0.5981, 0.4739, 0.8036], ["O", 0.9327, 0.0061, 0.7944], ["O", 0.2043, 0.5088, 0.7222], ["O", 0.3506, 0.1721, 0.9602], ["O", 0.9394, 0.8164, 0.8422], ["Zr", 0.5836, 0.953, 0.8607], ["Zr", 0.6647, 0.8072, 0.9205], ["N", 0.8103, 0.3198, 0.7246], ["N", 0.1437, 0.7289, 0.8422], ["O", 0.9971, 0.9835, 0.9624], ["O", 0.0199, 0.6137, 0.7333], ["O", 0.5077, 0.2351, 0.7867], ["N", 0.8468, 0.8142, 0.9054], ["O", 0.6118, 0.0437, 0.7861], ["O", 0.2325, 0.0836, 0.8518], ["O", 0.6764, 0.468, 0.9033], ["O", 0.8376, 0.8582, 0.7252], ["Ti", 0.6621, 0.1804, 0.7011], ["O", 0.4331, 0.7594, 0.7659], ["Zr", 0.1689, 0.6575, 0.6953], ["Zr", 0.8259, 0.6528, 0.8732], ["Ti", 0.3069, 0.7854, 0.8181], ["N", 0.3381, 0.3379, 0.893], ["N", 0.3128, 0.8468, 0.9078], ["O", 0.0274, 0.2151, 0.9061], ["O", 0.3165, 0.6706, 0.9602], ["Ti", 0.0095, 0.3195, 0.94], ["Ti", 0.1873, 0.6611, 0.93], ["N", 0.9949, 0.5092, 0.6716], ["O", 0.4035, 0.9675, 0.8434], ["O", 0.3792, 0.354, 0.8278]]}, "definitions": "The barrier for holes is the channel's valence edge less the insulator's, and that for electrons is the insulator's conduction edge less the channel's. By our own rule, the glass's valence edge passes over one filled level for every 20 anions, which in oxides usually puts it 0.2 to 0.7 eV under the highest, and with nitrogen can put it further. Its conduction edge passes over up to as many empty levels that are spread over fewer than ten atoms.", "run_times": ["r²SCAN and HSE06 on the channel's crystal (8 atoms): 8 s on 16 vCPUs (Intel Xeon).", "melt, quench and vibrations of the glass with PET-MAD, 6 runs (104 atoms): 2,032 to 2,480 s each on 4 vCPUs (AMD EPYC).", "r²SCAN relaxation of the glass in the DFT code, 6 runs (104 atoms): 217 to 695 s each on 16 vCPUs (Intel Xeon).", "levels of the glass in the DFT code, once with HSE06 and twice with dielectric-dependent PBE0, 6 runs (104 atoms): 443 to 701 s each on 16 vCPUs (Intel Xeon).", "melt and quench of the insulator on the channel with PET-MAD, 10 runs (280 atoms): 1,261 to 2,161 s each on 16 vCPUs (AMD EPYC).", "r²SCAN relaxation of the stack in the DFT code, 10 runs (376 atoms): 255 to 685 s each on 16 vCPUs (Intel Xeon)."]}